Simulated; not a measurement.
{"step": "CH2CHCHC* → CHCHCHC* + H*", "face": "C54-TiSi₂(111)", "about": "Part of a network of reactions for the thermal atomic layer deposition of TiSi2 on itself. The slab was cut from the crystal at rev-vdW-DF2's lattice (a = 4.805, b = 8.267, c = 8.541 Å), and is 6.9 Å thick, with its lowest 42% of atoms held and Si outermost. In rev-vdW-DF2 it had the lowest surface energy of 26 endings of 9 low-index faces that aren't polar, each in its smallest cell, at chemical potentials midway between those of the film's equilibria with its two neighbouring solids. In rev-vdW-DF2's tests of this slab with Cl, CO and an adatom, a finer k-mesh than the energies' moved an energy of adsorption by up to 0.01 eV (1.1%), a wider cell (where the site was the same) by 0.006 eV (0.5%), and more held layers by 0.04 eV (3.5%), where the percentages are of those energies' mean size. The film is taken to be this form of the crystal, though it may grow in another, or be amorphous.", "method": "Plane-wave PAW DFT in our DFT code. rev-vdW-DF2 made the structures and vibrations, from starts that learned potentials proposed, and r²SCAN+rVV10, optB88-vdW and RPBE are single points on those structures. optB88-vdW is close kin to rev-vdW-DF2, so their agreement shows little, and RPBE has no dispersion, so it binds large fragments too weakly. A star marks what is adsorbed. Each fragment is alone in its cell on a clean face, where a film that grows is crowded and rough. Energies are electronic, with no zero-point energy unless they say so. The slab is Ti24Si48, with its lowest 30 atoms held, in a cell of 1.36 nm² by 22.5 Å, with a dipole correction. Its k-mesh is 2×2 shifted for structures and 3×3 for energies, which are extrapolated from a Gaussian smearing of 0.2 eV. Each energy had a search for lower electronic states. rev-vdW-DF2's also tested for a magnet, and the other methods have spin only where it found one. Wavenumbers are with the slab held still, so by the reduced mass the stretch of a bond to one of its atoms is too low, by up to about half where that atom is much the lighter. Reactants and products are each at their lowest found, and apart, from runs that aren't among those timed here. Atoms count as bonded within 1.22 times the sum of their covalent radii plus 0.1 Å, and hollows of different stacking aren't told apart.", "search": "The learned potential PET-MAD began 18 scans and 40 guesses with the bonds half made, and refined the lowest, which it also tried at 24 other places. Another learned potential climbed from 32 copies of the lowest tops. DFT tried 4 of the lowest paths, and a lower one may exist. Moves between sites and conformers are taken to be faster than the step. One calculator jumped between all these structures, which is the likely cause of any warning on its trajectory's energy.", "known_errors": ["Against 15 barriers of small molecules on Ru, Rh, Ir and NiAl, derived from measurements (three are those of functionals that match molecular beams, one of them RPBE), the mean absolute error was 0.41 eV (46% of the mean size) in rev-vdW-DF2, 0.50 (55%) in r²SCAN+rVV10, 0.35 (39%) in optB88-vdW and 0.16 (18%) in RPBE. On average rev-vdW-DF2 put the 7 from the gas 0.56 eV (77%) too low, the 5 splittings on the surface 0.29 eV (31%) too low and the 3 recombinations 0.28 eV (22%) too high. In rev-vdW-DF2, 29 differences between them of over 0.2 eV (0.87 on average) were 58% off, and 86% had the right sign. So rev-vdW-DF2 missed our pass mark (0.2 eV and 25%, with differences under 50% off and 85% right in sign). RPBE met it. Trends between faces are barely tested. No measured case had a halogen, a precursor or a large ligand, or was on Mo or a silicide.", "A random 162 steps were searched again on PET-MAD alone, about three times as hard and from another seed. In rev-vdW-DF2 its top was over 0.1 eV lower (about 14% of a typical barrier) in 24, and that much higher in 11. Only 10 of the lower ones were converged saddles that lead to the products, and those were at most 0.5 eV lower.", "As a test of the program alone, VASP made r²SCAN+rVV10 single points on the same structures for 1099 steps of smaller fragments without spin. Its barriers differed from our DFT code's by a mean 0.004 eV (0.6% of their mean size), and by at most 0.03."], "outcome": "The top is a saddle that was converged on DFT's forces, with a negative curvature along its mode. DFT relaxations from its two sides gave the structures before and after it. Those could stop at 0.05 eV/Å, so either may be a shelf and no true minimum.", "top_above_the_reactants_eV": {"rev-vdW-DF2": 0.84, "r²SCAN+rVV10": 0.88, "optB88-vdW": 0.95, "RPBE": 0.99, "range": "0.15 eV, 16% of their mean size (0.11 eV without RPBE)"}, "reaction_energy_eV": {"rev-vdW-DF2": 0.12, "r²SCAN+rVV10": 0.12, "optB88-vdW": 0.16, "RPBE": 0.27, "range": "0.15 eV, 90% of their mean size (0.04 eV without RPBE)", "signs": "agree"}, "rates": {"about": "By transition-state theory, at kT/h over the highest in free energy of the top and the two sides, with no tunnelling, diffusion or count of equivalent paths. Where two fragments meet, a constant is per site, and is to be multiplied by both coverages. The adsorbate's atoms vibrate harmonically on a rigid slab, with imaginary modes and those under 50 cm⁻¹ raised to that, which understates the entropy of what is loosely bound.", "°C": [200, 300, 400], "forward": {"rev-vdW-DF2_zero_point_change_to_the_top_eV": -0.19, "rev-vdW-DF2_prefactor_over_the_top_at_300_°C_per_s": "1.2e+13", "log10_rate_constant_per_s": {"rev-vdW-DF2": [6.1, 7.4, 8.3], "r²SCAN+rVV10": [5.6, 7.0, 8.0], "optB88-vdW": [4.9, 6.4, 7.5], "RPBE": [4.5, 6.0, 7.2], "range": [1.6, 1.4, 1.1], "range_without_RPBE": [1.2, 1.0, 0.8]}}, "backward": {"rev-vdW-DF2_zero_point_change_to_the_top_eV": -0.09, "rev-vdW-DF2_prefactor_over_the_top_at_300_°C_per_s": "1.9e+13", "log10_rate_constant_per_s": {"rev-vdW-DF2": [6.6, 7.8, 8.7], "r²SCAN+rVV10": [6.0, 7.4, 8.3], "optB88-vdW": [5.7, 7.1, 8.1], "RPBE": [6.5, 7.7, 8.6], "range": [0.9, 0.7, 0.6], "range_without_RPBE": [0.9, 0.7, 0.6]}}}, "in_rev-vdW-DF2": {"apart": {"CH2CHCHC*": "C to 2 Si and 1 Ti; C to 1 Ti; C to 1 Si", "CHCHCHC*": "C to 2 Si and 1 Ti; C to 1 Ti (×2); C to 1 Si and 1 Ti", "H*": "H to 1 Si and 1 Ti"}, "along_the_path": {"before": {"eV_against_the_top_on_the_structures_mesh": -0.61, "parting_C6–H8_Å": 1.13, "bonded": "C to 2 Si and 2 Ti; C to 1 Si"}, "top": {"eV_against_the_top_on_the_structures_mesh": 0.0, "parting_C6–H8_Å": 1.56, "bonded": "C to 2 Si and 2 Ti; C to 1 Si and 1 Ti; H to 1 Ti"}, "after": {"eV_against_the_top_on_the_structures_mesh": -0.38, "parting_C6–H8_Å": 2.35, "bonded": "C to 2 Si and 2 Ti; C to 1 Si and 1 Ti; H to 1 Si and 2 Ti"}}, "at_the_top": {"bonds_to_the_slab_Å": {"C1–Si(s)": [1.88, 1.94], "C1–Ti(s)": [2.26, 2.34], "C6–Si(s)": [1.88], "C6–Ti(s)": [2.38], "H8–Ti(s)": [1.82]}, "own_bonds_Å": {"C1–C2": 1.48, "C2–H3": 1.1, "C2–C4": 1.36, "C4–H5": 1.09, "C4–C6": 1.46, "C6–H7": 1.1}, "bader_charge_e": -2.8, "bader_charges_e": {"C1": -1.72, "C2": -0.04, "H3": 0.03, "C4": -0.02, "H5": 0.03, "C6": -0.9, "H7": 0.03, "H8": -0.21}, "work_function_eV": {"clean": 4.68, "with_it": 4.45}, "d_band_centre_of_the_bonded_atoms_when_clean_eV": 1.1, "largest_move_of_a_slab_atom_Å": 0.63, "wavenumbers_cm-1": "1033i 164 199 253 284 397 423 511 604 637 709 739 817 897 955 1064 1163 1215 1349 1483 1532 2950 3018 3057", "structure_Å": "C1 0.00 0.00 0.21; C2 0.47 -0.04 1.61; H3 -0.27 0.14 2.40; C4 1.76 -0.27 1.99; H5 2.01 -0.19 3.05; C6 2.85 -0.66 1.09; H7 3.83 -0.61 1.58; H8 2.48 0.41 0.01; Ti(s) 1.05 0.69 -1.77; Ti(s) -1.93 -0.11 -0.97; Si(s) 0.09 -1.65 -0.69; Si(s) -0.53 1.87 0.09; Ti(s) 3.93 -0.10 -0.96; Si(s) 2.63 -2.26 0.13"}}, "doubts": ["Some of these results are doubtful; see the notes after them."], "notes_on_the_results": {"doubts": ["CH2CHCHC* moves an atom of the slab by 0.85 Å, so it doesn't simply lie on the face as that was cut.", "CHCHCHC* moves an atom of the slab by 0.76 Å, so it doesn't simply lie on the face as that was cut."]}, "run_times": ["a search for a fragment's poses with the learned potential PET-MAD (80 atoms): 799 s on 16 vCPUs (AMD EPYC).", "a search for a step's saddles with the learned potential PET-MAD (80 atoms): 1,136 s on 16 vCPUs (Intel Xeon).", "rev-vdW-DF2 search for a saddle and its ends in our DFT code, with the learned potential PET-MAD choosing the steps, 2 runs (80 atoms): 224 to 737 s each on 16 vCPUs (AMD EPYC).", "rev-vdW-DF2 relaxation of a slab in our DFT code (72 atoms): 25 s on 16 vCPUs (AMD EPYC).", "rev-vdW-DF2 single point on a slab in our DFT code, with a search for lower electronic states, 3 runs (72 to 80 atoms): 15 to 283 s each on 16 vCPUs (AMD EPYC).", "r²SCAN+rVV10 single point on a slab in our DFT code, with a search for lower electronic states, 2 runs (72 to 80 atoms): 68 to 113 s each on 16 vCPUs (AMD EPYC).", "optB88-vdW single point on a slab in our DFT code, with a search for lower electronic states, 2 runs (72 to 80 atoms): 23 to 29 s each on 16 vCPUs (AMD EPYC).", "RPBE single point on a slab in our DFT code, with a search for lower electronic states, 2 runs (72 to 80 atoms): 26 to 31 s each on 16 vCPUs (AMD EPYC).", "searches for saddles and their ends with a learned potential, and not DFT (80 atoms): 18 s on one shared H100.", "rev-vdW-DF2 force constants of an adsorbate by finite differences in our DFT code, 2 runs (80 atoms): 259 to 337 s each on 16 vCPUs (AMD EPYC)."]}